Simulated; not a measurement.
{"film": "amorphous In₂O₃", "defect": "one added H", "method": "Plane-wave PAW DFT in VASP 6.6.1, with the potentials In_d, Ga_d_GW, Zn, O and H, at 450 eV, in a periodic amorphous cell of about 72 metal atoms, made self-consistent at the one k-point (¼, ¼, ¼). Each run begins with a rough one in PBEsol, which in a charged cell gives a BRMIX warning, as it starts from neutral atoms. Every run is a single point at a structure that r²SCAN relaxed in our DFT code, in a cell that a learned potential had quenched. A defect's structure is a minimum from a search about one site. It needn't be the lowest there, nor its charge the stable one. The cell has one defect for about 100 O, and a uniform background cancels any charge. Its O are matched to the perfect film's by the least movement, which also names any vacant site, and a distance from the defect is from the nearest of that site and its H. The O K edge is the absorption of X-rays by one O's 1s electron, in the dipole approximation, as the mean of three polarisations. The cell is made self-consistent, without spin, with a whole 1s electron or half of one taken from that O and from the cell, in the meta-GGA r²SCAN or LAK. With that density held, the empty levels are found at four special k-points. A line's energy is its level, plus the cost in total energy of the whole hole in the same functional, plus one constant for each method, which puts crystalline ZnO's highest peak at 537.6 eV, the median of seven published spectra, which span 1.1 eV. Lines are Gaussians, 1 eV wide at half height, and there are no vibrations or excitations of a second electron. Everything is for 528 to 548 eV. The edge is where the cross-section first reaches 0.25 Mb, the mean energy is weighted by it, and a peak is a maximum that stands out by 3% of the highest. An initial-state shift is the depth of r²SCAN's 1s level with no hole, less the mean in the perfect cell. For that, the levels of the half of the atoms that lie furthest from the defect are aligned with the perfect cell's. The O is the hydroxyl's, or at a vacancy the one within 4 Å whose level the vacancy changes most, up or down. It's compared with the O at the same site of the perfect film. A film's spectrum would be the mean over all its O. The initial-state shifts aren't corrected for the charged defect's periodic images or background. In, Ga and Zn count as bonded to O within 2.65, 2.35 and 2.5 Å, and to H within 2.45, 2.2 and 2.25, and H to O within 1.3.", "film's_making": "The film is modelled by 7 cubic, periodic and stoichiometric cells of 180 atoms, with no surface and no hydrogen of their own. A learned potential cooled each from a melt, at 30 K/ps from 1,900 to 700 K, at no pressure. Most compositions were cooled more slowly, but those like this one then tend to crystallise. 5 more of this film's cells were dropped for beginning to crystallise. r²SCAN relaxed the cells to zero pressure, though a cube keeps a shear stress of about 1 GPa, and aged them: it put a vacancy (neutral, and +2) or a proton at each O, or a hydride beside each metal atom, relaxed, undid that and relaxed again, and kept any form that was over 0.04 eV lower with no O–O or metal–metal bond. A wider search can still find lower ones. A sputtered or ALD film isn't made so, and its structure may differ.", "known_errors": "At three sites in r²SCAN with a whole hole, a 3×3×3 mesh in place of the four k-points changed the cross-section by 1% on average, and moved the edge and peaks by at most 0.1 eV, though a faint peak can come or go. No larger cell was tried, and no second code has repeated a spectrum.", "lab_check": "Six measured peaks of crystalline β-Ga₂O₃, In₂O₃ and Mg(OH)₂ were compared with our nearest ones. On the scale that we had fixed beforehand, from the highest peaks of ZnO and MgO, r²SCAN's with a whole hole were 1.0 eV off on average, or 30% of the peaks' spacing, which misses our bar of 15%. That matched different peaks of MgO, so after seeing the spectra we set the scale here on ZnO alone. On it the miss is 0.5 eV (15%) with a whole hole in either functional, which is no fresh test. Half a hole does as well on the oxides, but gives no separate first peak in the hydroxide. The heights weren't checked, and we found no measured spectrum of a film like these or of a defect.", "series": "O K edges: added H atoms in amorphous In₂O₃", "cell": {"name": "cell 2, site 110", "atoms_with_no_defect": "In72 O108", "side_Å": 13.55, "film's_density_g/cm³": 6.77}, "charge": "+1", "hydrogen_is": "a hydroxyl", "atoms_within_4_Å_of_the_defect_or_described_below,_by_their_numbers_in_this_cell,_xyz_in_Å": "H 180: 0.00 0.00 0.00; O 165: -0.53 -0.63 0.51; O 119: -0.16 -0.74 -2.34; In 5: -1.60 -1.68 -1.09; In 41: 0.74 -1.06 2.22; O 110: -1.24 2.25 0.66; In 54: -2.37 0.56 1.06; O 87: 1.97 1.27 -1.27; O 173: 2.52 -0.67 1.08; O 105: -2.65 0.40 -1.04; O 123: 0.31 0.94 2.84; In 20: 2.87 -0.60 -0.99; In 15: -1.59 2.50 -1.34; In 66: 1.14 0.77 -3.12; O 156: 1.18 -2.99 1.27; In 51: -0.14 3.05 2.18; O 77: -2.37 -0.14 2.92; O 96: -0.37 2.38 -3.06; O 172: -0.85 -3.72 -1.03; O 121: -3.09 -2.45 0.28; O 116: 2.78 -2.68 -0.89", "O": "atom 165", "is": "a hydroxyl's O", "neighbours_(and_how_many_O_each_metal_has)": "In at 2.18 Å (5 O), In at 2.20 Å (6 O), In at 2.25 Å (5 O); H at 0.972 Å", "from_the_defect_Å": 0.97, "in_the_perfect_film": "In at 2.04 Å (5 O), In at 2.06 Å (6 O), In at 2.06 Å (5 O)", "moved_from_there_Å": 0.41, "initial-state_shift_in_r²SCAN_eV": 1.18, "of_which_the_change_from_the_perfect_film_eV": 1.74, "absorption_in_the_perfect_film": {"cross-section_in_Mb_at_every_0.5_eV_from_528_eV": {"r²SCAN, whole hole": "0.00 0.00 0.00 0.01 0.02 0.06 0.14 0.27 0.43 0.61 0.71 0.65 0.52 0.51 0.67 0.84 0.86 0.84 0.92 0.95 0.91 0.82 0.74 0.64 0.52 0.44 0.39 0.35 0.30 0.26 0.24 0.22 0.25 0.26 0.25 0.26 0.30 0.31 0.31 0.32 0.35", "r²SCAN, half a hole": "0.00 0.00 0.01 0.02 0.05 0.11 0.19 0.29 0.43 0.59 0.68 0.62 0.52 0.53 0.68 0.82 0.83 0.91 1.01 1.10 1.13 1.13 1.06 0.89 0.75 0.65 0.57 0.47 0.39 0.32 0.27 0.29 0.30 0.28 0.29 0.32 0.33 0.33 0.34 0.36 0.38", "LAK, whole hole": "0.00 0.00 0.00 0.01 0.02 0.07 0.16 0.28 0.42 0.59 0.67 0.64 0.54 0.57 0.74 0.88 0.85 0.82 0.89 0.90 0.84 0.75 0.67 0.58 0.48 0.42 0.38 0.35 0.31 0.27 0.24 0.23 0.25 0.27 0.25 0.27 0.30 0.30 0.30 0.32 0.35"}, "peaks_in_eV_(and_Mb)": {"r²SCAN, whole hole": "533.0 (0.71), 535.8 (0.88), 537.4 (0.96)", "r²SCAN, half a hole": "533.0 (0.68), 538.3 (1.13)", "LAK, whole hole": "533.1 (0.67), 535.6 (0.88), 537.2 (0.91)"}, "edge_eV": {"r²SCAN, whole hole": 531.41, "r²SCAN, half a hole": 531.32, "LAK, whole hole": 531.38}, "mean_energy_eV": {"r²SCAN, whole hole": 538.17, "r²SCAN, half a hole": 538.4, "LAK, whole hole": 538.13}}, "absorption_with_the_defect": {"cross-section_in_Mb_at_every_0.5_eV_from_528_eV": {"r²SCAN, whole hole": "0.00 0.00 0.00 0.00 0.00 0.00 0.00 0.00 0.01 0.03 0.08 0.17 0.35 0.72 1.27 1.53 1.27 0.86 0.75 0.90 0.96 0.92 0.96 0.94 0.84 0.73 0.65 0.62 0.56 0.49 0.43 0.37 0.32 0.31 0.31 0.31 0.33 0.36 0.36 0.32 0.30", "r²SCAN, half a hole": "0.00 0.00 0.00 0.00 0.00 0.00 0.00 0.01 0.02 0.04 0.09 0.16 0.26 0.44 0.64 0.78 0.86 0.90 0.94 1.02 1.09 1.17 1.24 1.21 1.14 1.05 0.93 0.81 0.75 0.72 0.62 0.49 0.44 0.42 0.38 0.37 0.41 0.40 0.37 0.34 0.35", "LAK, whole hole": "0.00 0.00 0.00 0.00 0.00 0.00 0.00 0.00 0.01 0.03 0.09 0.19 0.40 0.82 1.34 1.47 1.18 0.83 0.74 0.88 0.90 0.84 0.87 0.90 0.81 0.71 0.63 0.61 0.57 0.49 0.43 0.38 0.33 0.31 0.32 0.31 0.32 0.35 0.36 0.32 0.29"}, "peaks_in_eV_(and_Mb)": {"r²SCAN, whole hole": "535.4 (1.53), 539.2 (0.97), 546.7 (0.37)", "r²SCAN, half a hole": "539.0 (1.24), 546.2 (0.41)", "LAK, whole hole": "535.3 (1.49), 537.8 (0.92), 539.3 (0.91), 546.8 (0.36)"}, "edge_eV": {"r²SCAN, whole hole": 533.76, "r²SCAN, half a hole": 533.97, "LAK, whole hole": 533.69}, "mean_energy_eV": {"r²SCAN, whole hole": 539.21, "r²SCAN, half a hole": 539.91, "LAK, whole hole": 539.18}}, "change_from_the_perfect_film_eV": {"edge": {"r²SCAN, whole hole": 2.34, "r²SCAN, half a hole": 2.65, "LAK, whole hole": 2.3}, "mean energy": {"r²SCAN, whole hole": 1.03, "r²SCAN, half a hole": 1.51, "LAK, whole hole": 1.04}}, "run_times": ["r²SCAN ground state, with core levels and field gradients, in VASP, 2 runs (180 to 181 atoms): 407 to 587 s each on 16 vCPUs (AMD EPYC, Intel Xeon).", "r²SCAN single point with a core hole, and its absorption at that density, in VASP, 2 runs (180 to 181 atoms): 1,846 to 2,075 s each on 16 vCPUs (Intel Xeon).", "r²SCAN single point with half a core hole, and its absorption at that density, in VASP, 2 runs (180 to 181 atoms): 1,836 to 3,034 s each on 16 vCPUs (AMD EPYC).", "LAK single point with a core hole, and its absorption at that density, in VASP, 2 runs (180 to 181 atoms): 2,290 to 3,377 s each on 16 vCPUs (AMD EPYC).", "LAK ground state, with core levels and field gradients, in VASP, 2 runs (180 to 181 atoms): 774 to 1,012 s each on 16 vCPUs (AMD EPYC, Intel Xeon)."]}